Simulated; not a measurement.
{"formula": "BaCu2Se2", "space_group": "Pnma", "property": "point defect", "of": {"defect": "Br on Se's site", "site": ["Se", "4c", 0.341, 0.25, 0.4608]}, "method": {"name": "r²SCAN supercell at one k-point, searched from several starting structures in PBEsol, corrected for its size, and set against HSE06's band edges", "program": "VASP 6.6.1, with our DFT code for the band edges and the permittivity, and pydefect 0.10.1 for the correction"}, "notes": ["Charges from +1 to −1 were calculated, in a supercell of 60 atoms whose images lie 9.6 Å apart. There, at one mean-value k-point, away from Γ, VASP relaxed eleven defect structures with PBEsol, and then, with r²SCAN, the best at each charge that the defect held. A relaxation stops, often at its first step in the second functional, once it is predicted to gain under 4 meV more in the first or 8 meV in the second, and that gain is counted. One that runs out of steps may have up to 50 meV left. The size correction (after Kumagai and Oba) uses a static permittivity of 15.8 to 17.5 by axis. Of two sites it is on the one that is lowest at a charge of +1, by 0.11 eV in PBEsol. Its other charges were started only there, and on another site its levels may differ.", "Br₂ is taken as no richer than at 1000 K and 1 bar, and all else is at 0 K.", "Only the nearest neighbours are listed, so longer bonds may be left out.", "The remaining notes are on the crystal's structure and ground state.", "r²SCAN puts Cu's and Ag's filled d levels too high, so such a compound's gap is typically 0.6 to 1.1 eV too narrow, and can close."], "caution": "Some of these results are doubtful; see the notes after them.", "structure": {"cell": {"a": 9.576, "b": 4.198, "c": 10.783}, "sites": [["Ba", "4c", 0.2414, 0.25, 0.1772], ["Cu", "4c", 0.0555, 0.25, 0.8885], ["Cu", "4c", 0.0783, 0.25, 0.4572], ["Se", "4c", 0.341, 0.25, 0.4608], ["Se", "4c", 0.4788, 0.25, 0.8309]], "relaxed_in": "r²SCAN", "starting_structure": "a measured one from the Crystallography Open Database"}, "values": {"host_band_gap_eV": 1.69, "stable_charges": [1, 0], "further_charges_may_be_stable": true, "transition_levels": [{"charges": "+1/0", "above_valence_band_eV": 1.68, "below_conduction_band_eV": 0.01, "kind": "shallow donor"}], "formation_energy_with_fermi_level_at_valence_band_top_eV": {"+1": 0.94, "0": 2.62}, "formation_energy_with_fermi_level_in_mid_gap_eV": 1.79, "growth_for_these_energies": {"favours_the_defect": "most", "chemical_potentials_from_elements_at_0_K_eV": {"Br": -1.67, "Se": -0.48}, "in_equilibrium_with": ["elemental Cu", "solid BaSe from the Materials Project", "solid Cu₃Se₂ from the Materials Project", "solid BaBr₂ from the Materials Project"]}}, "ground_state": {"method": "r²SCAN", "program": "our DFT code", "energy_above_hull_meV_per_atom": 1, "magnetic_order": "none"}, "notes_on_the_results": {"notes": ["Aligned by the mean electrostatic potential, HSE06's valence-band top lies 0.58 eV below r²SCAN's, and its conduction-band bottom 0.12 eV above r²SCAN's, whose gap is 0.98 eV with the supercell's settings. Unless it is said below, a deep level stays put while those edges move, so its depth changes by that edge's shift.", "The level (+1/0) is shallow: no deeper state of its electron was found by a search that began in PBEsol, and a hydrogen-like model with a calculated band mass of 0.25 free-electron masses binds it by roughly 0.012 eV.", "At a charge of +1, it has 4 Cu at 2.70 to 3.02 Å and 3 Ba at 3.22 to 3.29 Å, where Se had 4 Cu at 2.45 to 2.62 Å and 3 Ba at 3.20 to 3.24 Å.", "At a charge of −1 the extra electrons spread widely from each of the search's usual starting structures that settled in PBEsol, whose conduction band lies too low. So four distorted starting structures were relaxed again at a k-point where that band lies 0.55 eV higher. None gave a settled structure with those electrons localised in the gap. A DX centre isn't ruled out.", "The remaining notes are on the crystal's structure and ground state.", "An estimate puts this formula's other structure higher. It rests on a stored DFT result in our DFT code's r²SCAN+D3, shifted by a fit to the scale of our DFT code's r²SCAN. Only the shift depends on a structure that a learned potential relaxed."], "on_the_method": {"known_error": "Twenty donors' levels were 0.15 eV from measured ones on average, but the seven deeper than 0.1 eV were 0.4 off and the worst 1.4; formation energies were 0.5 eV off for Schottky and Frenkel pairs, nearly all in halides, and a like calculation of neutral oxygen vacancies was 0.8 eV off."}}, "run_times": {"this_property": ["Our DFT code, r²SCAN single point (20 atoms, 24 k-points): 17 s on 4 vCPUs (AMD EPYC).", "Our DFT code, HSE06 single point (20 atoms, 63 k-points): 2.5 min on 32 vCPUs (AMD EPYC).", "Our DFT code, r²SCAN single point with band energies (20 atoms, 63 k-points, bands at 4 k-points): 33 s on 4 vCPUs (AMD EPYC).", "Our DFT code, r²SCAN DFPT Γ-point phonons, permittivity and Born charges with their ground state (20 atoms, 60 k-points, 220-point k-mesh for the density and further k-points of its own for the field's response): 11 min on 16 vCPUs (AMD EPYC).", "pydefect, finite-size charge corrections, 10 runs: 2 to 3 s each on 4 vCPUs, summing to 24 s.", "Its runs, timed or not, include those on the perfect crystal, and any on an element, but not those behind its hull of competing phases."]}}